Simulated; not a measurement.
{"material": "amorphous SiO₂/largely crystalline HfO₂ with an oxide layer of 50% Nb and 50% Y", "family": "dipole layers between amorphous silica and largely crystalline hafnia", "design": {"dopant": "Nb", "codopant": "Y", "share": 50}, "added_cations_1e14_per_cm2": {"Nb": 3.63, "Y": 3.63}, "method": "Learned potentials made this structure. NEP89 quenched the two films, and PET-MAD relaxed them, and then, with every mass set to 25 u, melted the middle of the stack at 5000 K, held it at 3200 K for 4.5 ps, cooled it to 1400 K in 9 ps and then to 100 K, and relaxed it. r²SCAN at 500 eV (PAW, Γ point, dipole correction) then relaxed it for up to 12 steps, towards 0.12 eV/Å. Atoms tagged 0 stayed where the potentials put them, and those tagged 2 moved as one body. The undoped stacks' and crystalline oxides' values were calculated beforehand in the DFT code, with the same PAW files. A threshold shift is the vacuum step of a blank, which is the same stack with a layer of HfO₂, less this stack's.", "check_against_measurements": "This method missed its check: for six elements, differences between mean shifts were 0.32 V off, where 0.25 was allowed and predicting no change gives 0.44. That supports a large change's direction, and not its size. The other quantities are unchecked. No measured shift was compared for Nb. Measured with Y alone, in other stacks: −0.14 V for 0.1 nm of its oxide, and −0.22 V for 0.7 nm (Zheng et al., IEEE Transactions on Electron Devices, 2022).", "limits": "There is no silicon channel, gate metal or fixed charge, and the layer was put at the interface by hand. The potentials have no explicit long-range electrostatics. PET-MAD's energies favour large dipoles more than r²SCAN's do, so it probably exaggerates differences between layers. The slab's free faces can set its gap. The melt's height is fixed by an assumed volume for each oxide, which the added thickness mostly repeats.", "note": "This is one small glass. Its step scatters from glass to glass by 0.6 to 1.2 V, depending on the layer, so only the mean of many is a prediction. A state's shares are as the DFT code divides it among the atoms, and another division would give other shares.", "zero_of_the_shifts": "The blank only adds HfO₂ to HfO₂, which should shift nothing, yet its vacuum step lies 0.26 ± 0.05 V from that of the stack with no layer, for an unknown cause. So the zero of these shifts is unsure by about that much, and those from the blank were mostly more negative than the measured ones. This layer's mean shift is negative from the blank and positive from the stack with no layer, so the calculation doesn't show which way it moves a threshold.", "threshold_shift_of_all_cells_V": {"mean": -0.158, "standard_error": 0.061, "cells": 126, "mean_from_the_stack_with_no_layer": 0.104}, "r2SCAN": {"vacuum_step_hafnia_less_silica_eV": -1.797, "slab_gap_eV": 3.569, "highest_filled_state_shares": {"O": 0.95, "Si": 0.03, "Hf": 0.0, "Y": 0.01, "Nb": 0.0}, "lowest_empty_state_shares": {"O": 0.31, "Si": 0.01, "Hf": 0.04, "Y": 0.01, "Nb": 0.63}, "threshold_shift_V": 0.53, "largest_force_left_eV_per_angstrom": 0.064, "dopants": {"Nb": {"effective_coordination_number": 4.43, "oxygen_bond_angstrom": 1.896, "share_of_its_oxygens_on_Si": 0.25, "share_of_its_oxygens_on_Hf": 0.38}, "Y": {"effective_coordination_number": 5.69, "oxygen_bond_angstrom": 2.28, "share_of_its_oxygens_on_Si": 0.43, "share_of_its_oxygens_on_Hf": 0.39}}, "Si_O_Si_bridges": 42, "oxygens_on_one_Si": 12, "O_O_bonds": 0}, "structure_from_the_learned_potentials": {"cell_angstrom": [10.5, 10.5, 29.0], "elements": "O O Si O O O O O O Si Si O Si Si Si O O O Si O O O Si O O O Si Si O O Si O O O Si O Si O O Si O O O O O Si O Si O Si Si O O Si Si Si O O O O O Si O O O O Si Si O O O O Hf O O Hf Hf O O Hf O O O Hf O O O O O O O O O Hf O O O Hf Hf O O Hf O Hf O O Hf O Hf O Hf O O O Hf O Hf Hf O O O O O Hf Hf O Hf Hf Hf Hf O O O O O O Hf O O O O Hf O O Y O Nb O O O O O Nb O O O O Y O O O Y Nb O O O Y Nb", "tags": "011110111000001011111011111000010110111000100010011000110110111011010101211221211111222112112222112221111222212121111222221121121111112211222222111111111111111111111111", "positions_angstrom": [[4.499, 5.243, 7.834], [1.924, 2.946, 9.648], [5.109, 4.136, 11.65], [8.211, 6.699, 15.084], [7.037, 8.21, 12.749], [5.368, 9.921, 7.664], [8.792, 9.09, 11.014], [0.245, 0.945, 10.897], [7.483, 6.909, 10.44], [0.792, 3.009, 8.484], [7.914, 2.068, 6.21], [8.447, 5.785, 8.343], [2.76, 0.124, 5.47], [0.438, 2.083, 5.7], [8.797, 6.169, 9.876], [2.792, 8.955, 5.056], [2.025, 0.497, 12.908], [10.119, 7.133, 9.933], [9.463, 5.584, 15.128], [0.938, 9.072, 11.336], [4.134, 8.548, 11.947], [0.823, 3.657, 5.315], [4.584, 8.652, 10.431], [5.861, 1.249, 9.636], [10.086, 10.342, 13.323], [8.079, 1.373, 10.815], [10.03, 4.443, 12.174], [3.788, 9.513, 7.857], [1.086, 4.467, 7.766], [6.609, 2.054, 5.205], [2.963, 7.455, 5.887], [4.636, 7.245, 9.617], [4.731, 3.863, 5.58], [6.056, 2.838, 11.81], [4.347, 5.715, 9.368], [4.02, 1.155, 5.051], [2.308, 4.07, 10.758], [9.888, 7.388, 12.645], [6.167, 9.123, 10.36], [8.201, 5.135, 6.886], [9.337, 1.757, 5.457], [6.716, 5.608, 6.317], [9.662, 2.88, 12.116], [8.079, 3.522, 6.914], [2.84, 0.066, 7.089], [6.01, 0.874, 8.079], [5.409, 4.846, 10.256], [5.057, 2.26, 5.738], [9.622, 5.495, 6.116], [9.555, 2.016, 10.752], [6.498, 1.368, 11.125], [3.342, 8.028, 7.364], [1.396, 0.926, 5.01], [5.08, 5.308, 6.305], [2.203, 10.277, 14.395], [10.136, 8.117, 11.243], [7.493, 1.018, 7.401], [9.109, 5.016, 10.969], [3.581, 3.424, 11.61], [1.676, 6.366, 5.904], [2.885, 5.361, 9.983], [7.343, 8.354, 11.158], [9.895, 2.814, 9.35], [4.261, 6.503, 5.506], [3.628, 9.581, 9.477], [3.685, 6.897, 14.395], [0.707, 5.04, 6.253], [0.64, 10.475, 12.118], [0.707, 1.94, 7.282], [9.717, 4.851, 13.714], [5.08, 1.998, 7.35], [5.814, 0.44, 12.248], [9.095, 4.7, 22.452], [7.574, 10.25, 18.31], [2.021, 10.237, 20.353], [3.843, 2.113, 23.557], [7.343, 2.114, 23.559], [4.02, 2.405, 18.222], [5.592, 6.062, 23.932], [1.991, 8.971, 18.7], [2.272, 7.472, 19.945], [0.298, 7.755, 18.411], [7.64, 7.653, 18.122], [9.166, 8.932, 18.687], [0.339, 8.836, 22.176], [9.096, 3.258, 23.981], [3.843, 8.835, 22.172], [4.018, 5.033, 18.37], [5.96, 2.063, 14.777], [3.847, 6.114, 21.973], [9.552, 9.516, 16.44], [9.051, 7.524, 20.201], [7.338, 8.834, 22.174], [9.088, 9.948, 22.459], [7.341, 6.116, 21.973], [9.089, 0.814, 23.931], [2.092, 4.991, 20.293], [0.335, 6.274, 19.842], [5.591, 9.952, 22.462], [7.348, 3.585, 22.165], [2.092, 3.255, 23.975], [0.337, 1.234, 19.906], [5.702, 10.249, 20.19], [6.922, 6.385, 16.592], [2.059, 2.21, 19.839], [0.344, 6.116, 21.972], [5.596, 4.702, 22.45], [5.592, 0.817, 23.938], [0.34, 7.359, 23.562], [8.783, 1.559, 15.868], [3.842, 7.36, 23.562], [5.619, 4.945, 15.972], [9.087, 8.504, 23.986], [5.623, 2.266, 20.174], [9.039, 3.805, 18.325], [5.471, 7.481, 19.532], [7.338, 6.422, 19.889], [0.342, 2.112, 23.555], [2.091, 6.06, 23.928], [3.846, 3.584, 22.163], [2.092, 0.813, 23.928], [0.339, 0.865, 21.972], [3.796, 9.875, 18.529], [7.36, 1.136, 19.826], [7.338, 7.359, 23.563], [8.984, 4.988, 20.167], [5.564, 3.633, 18.699], [2.091, 9.947, 22.456], [5.754, 9.162, 18.159], [3.89, 6.236, 19.923], [5.65, 4.978, 20.362], [7.036, 9.921, 14.827], [9.143, 10.248, 20.314], [0.4, 10.363, 18.344], [3.849, 0.865, 21.974], [2.091, 8.503, 23.984], [3.882, 1.042, 19.788], [9.113, 2.327, 19.907], [7.339, 0.865, 21.975], [0.344, 3.585, 22.161], [5.588, 8.506, 23.99], [2.095, 4.699, 22.45], [9.092, 6.062, 23.93], [5.594, 3.26, 23.976], [5.168, 8.719, 13.77], [5.121, 5.018, 13.002], [2.084, 7.099, 15.517], [8.947, 4.666, 16.368], [3.812, 10.382, 14.535], [5.547, 0.307, 16.978], [1.126, 4.542, 11.766], [1.408, 0.686, 15.532], [10.293, 0.73, 16.513], [7.166, 5.128, 18.276], [0.25, 6.538, 15.452], [3.5, 3.326, 14.469], [2.628, 5.276, 15.987], [2.187, 3.771, 18.245], [2.611, 7.961, 17.019], [7.249, 2.536, 18.135], [5.668, 7.898, 16.496], [4.338, 1.666, 13.298], [4.193, 4.952, 14.765], [0.282, 4.916, 18.371], [1.69, 8.759, 14.52], [0.076, 2.3, 17.788], [8.89, 8.719, 14.05], [6.851, 0.941, 15.844]]}, "structure_after_r2SCAN": {"cell_angstrom": [10.5, 10.5, 29.0], "elements": "O O Si O O O O O O Si Si O Si Si Si O O O Si O O O Si O O O Si Si O O Si O O O Si O Si O O Si O O O O O Si O Si O Si Si O O Si Si Si O O O O O Si O O O O Si Si O O O O Hf O O Hf Hf O O Hf O O O Hf O O O O O O O O O Hf O O O Hf Hf O O Hf O Hf O O Hf O Hf O Hf O O O Hf O Hf Hf O O O O O Hf Hf O Hf Hf Hf Hf O O O O O O Hf O O O O Hf O O Y O Nb O O O O O Nb O O O O Y O O O Y Nb O O O Y Nb", "tags": "011110111000001011111011111000010110111000100010011000110110111011010101211221211111222112112222112221111222212121111222221121121111112211222222111111111111111111111111", "positions_angstrom": [[4.499, 5.243, 7.834], [1.998, 2.924, 9.578], [5.269, 4.1, 11.533], [8.473, 6.787, 14.854], [7.212, 8.248, 12.688], [5.368, 9.921, 7.664], [8.937, 9.08, 10.935], [0.394, 0.947, 10.769], [7.604, 6.894, 10.452], [0.792, 3.009, 8.484], [7.914, 2.068, 6.21], [8.447, 5.785, 8.343], [2.76, 0.124, 5.47], [0.438, 2.083, 5.7], [8.892, 6.151, 9.842], [2.792, 8.955, 5.056], [2.291, 0.447, 12.689], [10.218, 7.105, 9.843], [9.698, 5.662, 14.932], [1.098, 9.058, 11.154], [4.297, 8.558, 11.947], [0.823, 3.657, 5.315], [4.688, 8.664, 10.415], [5.897, 1.237, 9.633], [10.37, 10.377, 13.19], [8.197, 1.254, 10.741], [10.162, 4.364, 12.075], [3.788, 9.513, 7.857], [1.086, 4.467, 7.766], [6.609, 2.054, 5.205], [2.963, 7.455, 5.887], [4.734, 7.26, 9.598], [4.731, 3.863, 5.58], [6.232, 2.822, 11.693], [4.431, 5.737, 9.352], [4.02, 1.155, 5.051], [2.437, 4.018, 10.687], [10.093, 7.421, 12.556], [6.284, 9.124, 10.307], [8.201, 5.135, 6.886], [9.337, 1.757, 5.457], [6.716, 5.608, 6.317], [9.728, 2.816, 12.06], [8.079, 3.522, 6.914], [2.84, 0.066, 7.089], [6.01, 0.874, 8.079], [5.541, 4.855, 10.166], [5.057, 2.26, 5.738], [9.622, 5.495, 6.116], [9.642, 1.951, 10.699], [6.627, 1.323, 11.07], [3.342, 8.028, 7.364], [1.396, 0.926, 5.01], [5.08, 5.308, 6.305], [2.434, 10.273, 14.205], [10.289, 8.107, 11.13], [7.493, 1.018, 7.401], [9.241, 4.985, 10.906], [3.741, 3.378, 11.502], [1.676, 6.366, 5.904], [2.99, 5.359, 9.996], [7.475, 8.365, 11.094], [9.914, 2.827, 9.343], [4.261, 6.503, 5.506], [3.684, 9.576, 9.49], [3.912, 6.82, 14.246], [0.707, 5.04, 6.253], [0.875, 10.461, 11.943], [0.707, 1.94, 7.282], [9.899, 4.821, 13.593], [5.08, 1.998, 7.35], [5.972, 0.422, 12.223], [9.397, 4.806, 22.141], [7.866, 10.317, 18.015], [2.309, 10.334, 20.045], [4.146, 2.219, 23.247], [7.646, 2.22, 23.249], [4.306, 2.49, 17.906], [5.895, 6.168, 23.622], [2.279, 9.051, 18.413], [2.553, 7.577, 19.68], [0.602, 7.828, 18.103], [7.927, 7.714, 17.816], [9.456, 9.002, 18.379], [0.642, 8.942, 21.865], [9.398, 3.364, 23.671], [4.145, 8.941, 21.862], [4.306, 5.117, 18.096], [6.179, 2.215, 14.576], [4.149, 6.22, 21.663], [9.8, 9.596, 16.167], [9.351, 7.608, 19.893], [7.64, 8.94, 21.864], [9.39, 10.054, 22.148], [7.643, 6.222, 21.663], [9.391, 0.92, 23.621], [2.387, 5.089, 19.983], [0.642, 6.359, 19.538], [5.893, 10.058, 22.151], [7.65, 3.691, 21.855], [2.394, 3.361, 23.665], [0.624, 1.315, 19.588], [6.0, 10.333, 19.886], [7.207, 6.409, 16.346], [2.345, 2.29, 19.514], [0.646, 6.222, 21.662], [5.898, 4.808, 22.14], [5.894, 0.923, 23.628], [0.642, 7.465, 23.251], [9.064, 1.674, 15.565], [4.144, 7.466, 23.251], [5.87, 4.938, 15.862], [9.39, 8.61, 23.676], [5.913, 2.355, 19.852], [9.318, 3.888, 18.083], [5.764, 7.567, 19.217], [7.625, 6.521, 19.603], [0.644, 2.218, 23.245], [2.393, 6.166, 23.618], [4.148, 3.69, 21.853], [2.394, 0.919, 23.618], [0.642, 0.971, 21.662], [4.086, 9.943, 18.246], [7.641, 1.213, 19.517], [7.64, 7.465, 23.252], [9.284, 5.078, 19.896], [5.843, 3.726, 18.381], [2.393, 10.053, 22.146], [6.038, 9.248, 17.841], [4.177, 6.337, 19.62], [5.928, 5.073, 20.068], [7.294, 10.099, 14.657], [9.448, 10.332, 20.006], [0.684, 10.432, 18.034], [4.151, 0.971, 21.664], [2.393, 8.609, 23.674], [4.167, 1.135, 19.461], [9.379, 2.409, 19.629], [7.641, 0.971, 21.665], [0.646, 3.691, 21.851], [5.891, 8.612, 23.68], [2.397, 4.805, 22.14], [9.394, 6.168, 23.62], [5.896, 3.366, 23.666], [5.409, 8.793, 13.746], [5.301, 4.952, 12.899], [2.352, 7.088, 15.359], [9.112, 4.788, 16.168], [4.023, 10.433, 14.432], [5.812, 0.437, 16.764], [1.259, 4.431, 11.712], [1.67, 0.764, 15.277], [10.544, 0.814, 16.222], [7.453, 5.188, 18.05], [0.517, 6.53, 15.288], [3.642, 3.31, 14.407], [2.85, 5.258, 15.879], [2.479, 3.863, 17.91], [2.996, 7.93, 16.837], [7.525, 2.586, 17.788], [5.981, 7.972, 16.153], [4.488, 1.7, 13.184], [4.423, 4.907, 14.66], [0.554, 4.984, 18.087], [1.953, 8.757, 14.387], [0.327, 2.362, 17.512], [9.077, 8.824, 13.898], [7.115, 1.136, 15.648]]}, "run_times": ["melt and quench of 2 cells with the learned potential PET-MAD, 64 runs (168 atoms): 2,430 to 6,181 s each on 4 vCPUs (AMD EPYC, Intel Xeon).", "r²SCAN relaxation, 128 runs (168 atoms): 105 to 1,023 s each on 16 vCPUs (AMD EPYC, Intel Xeon).", "HSE06 single point, 4 runs (168 atoms): 433 to 1,474 s each on 16 vCPUs (AMD EPYC, Intel Xeon)."]}